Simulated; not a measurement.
{"material": "amorphous Nb₅₇Pb₂₂Ba₂₁ oxide", "family": "optical oxide films and glasses", "design": {"base": "Nb", "second": "Pb", "second_percent": 22, "third": "Ba", "third_percent": 21, "fourth": null, "fourth_percent": 0}, "nominal_atomic_percent": {"Ba": 7.36, "Nb": 19.96, "O": 64.97, "Pb": 7.71}, "method": "One cell of this glass, which learned potentials quenched from the melt and DFT then relaxed. One cell's values scatter about the glass's. Springs kept the hot anions from pairing. So fast a quench leaves more disorder than a real glass has, and the composition may really crystallise or unmix. VASP then calculated the cells in r²SCAN+rVV10 at one k-point, without spin. A cell counts as relaxed if no force is over 0.15 eV/Å. A learned potential proposes how the ions follow a strain or a field, and directions in which it slides are pinned. That can leave one cell's modulus a fifth too high. The moduli are Voigt's averages, an upper bound. Neighbours are counted within 1.32 times the cation's usual distance to its three nearest anions, and their means are over the cations. The mean bond length averages each kind of bond's median. The formation energy is from the elements' crystals and molecules, whose runs had their own cutoff and k-meshes, with no correction. The electrons' responses are plain r²SCAN's. The spectrum is of independent electrons on a finer mesh, with the empty bands raised by HSE06's shift. Tauc's line is fitted where α is 30,000 to 200,000 per cm, and no gap is given where it ends well below the cells' lowest transitions. The index is at 633 nm, from ε∞ in a finite field, with that spectrum's dispersion.", "check_against_measurements": {"summary": "Against measurements on dense films and bulk glasses of oxides and oxynitrides, this method's mean error, and its root-mean-square error in a change, were: density 1% low and 5% (45 cases); Young's modulus 18% low and 21% (29 cases); index 1% high and 3% (34 cases); dielectric constant κ 3% low and 37% (76 cases); Tauc gap 13% low and 23% (31 cases, and 1 with no value). Over amorphous materials of all sorts, they were 1% high and 2% for 50 bond lengths, and 1% high and 13% for 53 coordination numbers. No formation energy or thermal conductivity was compared.", "properties": {"density": {"bar": "met", "least_change_taken_as_resolved": "12%"}, "Young's modulus": {"bar": "missed, with an error in a change of 21% (23% among films), against a bar of 11% and 64% for predicting no change", "least_change_taken_as_resolved": "26%"}, "refractive index": {"bar": "missed, with an error in a change of 4.1% among films, against a bar of 3.5% and 19% for predicting no change", "least_change_taken_as_resolved": "7%"}, "dielectric constant κ": {"bar": "missed, with an error in a change of 37% (45% among films), against a bar of 15% and 90% for predicting no change", "least_change_taken_as_resolved": "57%"}, "Tauc gap": {"bar": "missed, with an error in a change of 23%, against a bar of 9% and 39% for predicting no change", "least_change_taken_as_resolved": "26%"}, "mean bond length": {"bar": "missed, with an error in a change of 2.7% among films, against a bar of 2% and 22% for predicting no change", "least_change_taken_as_resolved": "4%"}, "mean coordination number": {"bar": "missed, with an error in a change of 13% (15% among films), against a bar of 10% and 69% for predicting no change", "least_change_taken_as_resolved": "17%"}}}, "atoms_in_the_cell": {"Ba": 7, "Nb": 20, "O": 64, "Pb": 7}, "density_g_per_cm3": 5.523, "youngs_modulus_gpa": 44.459, "mean_coordination": 5.971, "mean_bond_length_angstrom": 2.283, "formation_energy_ev_per_atom": -2.787, "bulk_modulus_gpa": 44.271, "shear_modulus_gpa": 16.681, "failures": [], "structure_from_the_learned_potential": {"cubic_cell_side_angstrom": 11.716, "positions_angstrom": {"Ba": [[5.628, 5.832, 4.039], [6.942, 1.826, 11.03], [2.867, 3.052, 5.458], [1.079, 7.357, 9.573], [9.048, 10.456, 3.47], [8.779, 11.559, 7.653], [10.568, 3.712, 8.248]], "Nb": [[2.171, 7.262, 2.415], [9.811, 10.188, 11.043], [9.2, 7.304, 9.791], [11.502, 1.273, 4.986], [7.737, 2.545, 2.572], [4.165, 3.258, 1.652], [10.45, 7.529, 1.22], [1.797, 9.668, 0.362], [7.132, 5.735, 0.69], [8.814, 3.415, 5.307], [6.007, 0.424, 4.999], [6.116, 3.194, 7.447], [4.471, 0.426, 8.028], [5.591, 9.328, 6.158], [10.918, 4.604, 11.574], [0.897, 0.12, 9.192], [4.002, 6.197, 0.035], [11.552, 9.654, 6.284], [2.291, 7.697, 5.831], [2.976, 0.736, 0.309]], "O": [[4.624, 1.423, 4.482], [7.983, 3.591, 7.121], [0.06, 8.858, 0.436], [8.107, 6.007, 10.808], [5.393, 4.77, 0.794], [0.902, 7.988, 7.061], [10.337, 8.875, 9.607], [9.085, 8.386, 0.078], [3.676, 10.743, 0.272], [1.67, 1.288, 10.76], [6.174, 7.625, 5.813], [2.677, 7.705, 0.196], [3.691, 8.872, 5.396], [7.784, 4.034, 1.351], [5.156, 9.08, 7.967], [7.722, 8.123, 8.982], [9.876, 5.706, 1.363], [3.859, 4.018, 3.244], [8.473, 1.361, 1.434], [4.494, 11.237, 6.399], [6.489, 1.323, 6.771], [2.951, 1.731, 1.944], [7.15, 10.398, 6.196], [3.212, 6.537, 6.902], [1.644, 9.957, 10.289], [10.132, 8.176, 2.847], [9.897, 10.782, 1.058], [9.48, 3.052, 3.477], [5.256, 4.571, 6.569], [0.568, 4.526, 10.195], [5.817, 0.073, 9.235], [8.257, 10.894, 10.329], [10.79, 6.521, 10.931], [7.519, 1.008, 4.007], [1.327, 11.341, 1.083], [9.86, 1.958, 6.096], [5.644, 6.988, 11.443], [9.762, 3.481, 10.751], [3.026, 4.4, 0.431], [0.433, 1.582, 8.265], [5.571, 10.449, 4.256], [9.852, 6.297, 8.352], [4.303, 1.955, 11.464], [3.846, 6.538, 2.11], [1.941, 6.656, 4.261], [4.214, 2.25, 7.675], [0.292, 10.536, 7.898], [1.117, 9.375, 4.958], [0.611, 6.584, 1.695], [2.25, 9.084, 2.411], [2.849, 11.704, 8.758], [0.369, 3.052, 4.833], [7.224, 6.788, 2.109], [11.675, 3.665, 1.276], [9.776, 4.938, 5.556], [11.115, 0.668, 3.312], [7.177, 3.697, 4.393], [3.518, 5.932, 9.944], [6.16, 3.533, 9.202], [10.021, 8.653, 6.186], [10.587, 11.183, 5.657], [11.014, 11.534, 10.283], [1.473, 0.651, 5.427], [5.862, 2.387, 1.972]], "Pb": [[2.88, 10.914, 4.11], [2.611, 3.569, 10.004], [8.683, 6.915, 6.484], [11.038, 1.173, 1.063], [5.133, 6.471, 8.159], [6.192, 9.5, 10.09], [11.25, 4.708, 3.296]]}}, "structure_relaxed_by_dft": {"cubic_cell_side_angstrom": 11.676, "positions_angstrom": {"Ba": [[5.631, 5.801, 4.004], [7.054, 1.917, 10.973], [2.861, 3.109, 5.461], [1.119, 7.327, 9.506], [9.146, 10.486, 3.413], [8.631, 11.518, 7.599], [10.627, 3.744, 8.144]], "Nb": [[2.125, 7.164, 2.351], [9.848, 10.172, 10.942], [9.161, 7.276, 9.718], [11.481, 1.33, 4.976], [7.762, 2.426, 2.604], [4.239, 3.206, 1.645], [10.421, 7.53, 1.154], [1.863, 9.602, 0.348], [7.301, 5.672, 0.756], [8.735, 3.414, 5.352], [5.893, 0.371, 4.977], [6.032, 3.226, 7.439], [4.527, 0.464, 8.025], [5.405, 9.286, 6.166], [10.851, 4.586, 11.484], [0.983, 0.16, 9.152], [4.11, 6.166, 0.078], [11.456, 9.629, 6.33], [2.13, 7.612, 5.79], [3.045, 0.704, 0.268]], "O": [[4.535, 1.406, 4.455], [7.941, 3.492, 7.169], [0.089, 8.797, 0.367], [8.082, 5.986, 10.713], [5.507, 4.745, 0.844], [0.665, 7.842, 6.97], [10.327, 8.861, 9.509], [9.052, 8.374, 0.008], [3.721, 10.636, 0.26], [1.671, 1.328, 10.781], [6.025, 7.592, 5.829], [2.688, 7.652, 0.227], [3.524, 8.817, 5.442], [7.847, 3.916, 1.382], [5.021, 9.055, 7.998], [7.703, 8.126, 8.858], [9.682, 5.718, 1.235], [3.907, 3.975, 3.231], [8.494, 1.24, 1.469], [4.354, 11.208, 6.423], [6.343, 1.317, 6.756], [2.989, 1.698, 1.893], [6.96, 10.377, 6.163], [3.038, 6.516, 6.949], [1.667, 9.928, 10.247], [10.127, 8.139, 2.801], [9.995, 10.722, 1.011], [9.459, 2.94, 3.549], [5.218, 4.599, 6.517], [0.582, 4.513, 10.162], [5.926, 0.085, 9.174], [8.28, 10.893, 10.286], [10.765, 6.511, 10.838], [7.445, 0.899, 4.006], [1.402, 11.274, 1.089], [9.851, 1.982, 6.116], [5.734, 6.978, 11.48], [9.726, 3.438, 10.629], [3.13, 4.355, 0.418], [0.568, 1.631, 8.213], [5.342, 10.379, 4.253], [9.802, 6.271, 8.283], [4.372, 1.915, 11.376], [3.848, 6.488, 2.125], [1.866, 6.561, 4.209], [4.17, 2.291, 7.696], [0.49, 10.508, 7.848], [1.009, 9.334, 4.961], [0.561, 6.476, 1.607], [2.142, 8.978, 2.433], [2.965, 0.055, 8.913], [0.358, 3.144, 4.861], [7.272, 6.73, 2.177], [11.555, 3.668, 1.264], [9.64, 4.976, 5.525], [11.186, 0.691, 3.291], [7.113, 3.604, 4.4], [3.564, 5.951, 9.955], [6.054, 3.637, 9.181], [9.775, 8.847, 6.265], [10.612, 11.227, 5.679], [11.031, 11.539, 10.185], [1.501, 0.752, 5.416], [5.9, 2.294, 1.953]], "Pb": [[2.769, 10.886, 4.054], [2.667, 3.543, 9.966], [8.548, 7.025, 6.499], [11.137, 1.165, 1.021], [5.077, 6.482, 8.146], [6.184, 9.476, 10.084], [11.102, 4.723, 3.307]]}}, "run_times": ["melt and quench on the learned potential PET-MAD-S 1.6 (with VASP's single points, to correct its pressure), 6 runs (98 to 102 atoms): 6,054 to 7,083 s each on 4 vCPUs (AMD EPYC).", "r²SCAN+rVV10 relaxation in VASP, 6 runs (98 to 102 atoms): 384 to 2,083 s each on 16 vCPUs (AMD EPYC, Intel Xeon).", "r²SCAN response to a field in VASP, with no result: 5,437 s on 16 vCPUs (Intel Xeon).", "r²SCAN+rVV10 elastic constants in VASP, 6 runs (98 to 102 atoms): 914 to 2,015 s each on 16 vCPUs (AMD EPYC, Intel Xeon).", "HSE06 levels in VASP, 4 runs (100 atoms): 388 to 491 s each on 16 vCPUs (AMD EPYC, Intel Xeon).", "r²SCAN optical spectrum in VASP, 4 runs (100 atoms): 872 to 1,733 s each on 16 vCPUs (AMD EPYC).", "r²SCAN response to a field in VASP, 3 runs (100 atoms): 2,073 to 5,742 s each on 16 vCPUs (AMD EPYC, Intel Xeon).", "r²SCAN response to a field in VASP (again, by damped steps, as the Born charges had missed their sum rule), 2 runs (100 atoms): 5,261 to 6,802 s each on 16 vCPUs (AMD EPYC, Intel Xeon).", "r²SCAN+rVV10 force constants in VASP, 2 runs (100 atoms): 723 to 1,101 s each on 16 vCPUs (AMD EPYC, Intel Xeon).", "r²SCAN response to a field in VASP (again, by damped steps, as the Born charges had missed their sum rule), with no result: 4,936 s on 16 vCPUs (Intel Xeon)."]}